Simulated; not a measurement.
{"film": "amorphous Ta₂O₅", "guest": "Rb", "method": "Plane-wave PAW DFT in our DFT code, at Γ, in fixed periodic cells with one added atom of the guest. Many starts were proposed by a learned potential, and r²SCAN found every structure here, with a cutoff of 330 eV, coarse grids and a held total spin. Energies are single points at those structures, with a free spin and the program's search for lower electronic states, in r²SCAN, r²SCAN+rVV10 and PBEsol at 570 eV, and in HSE06 and DD-PBE0 at 510 eV. (The cutoffs are smooth, and the program's warnings quote their upper ends, 10% higher.) Another method may prefer another site, spin or path than r²SCAN's. DD-PBE0 is PBE0 with 1/ε∞ of exact exchange, here 0.23. A full shell with a wide gap was tested for a magnetic state only in r²SCAN. There is no spin–orbit coupling, and no thermal or zero-point term. A cell's highest filled and lowest empty Kohn–Sham levels are given where they lie at the guest, shifted for its images, which can put them outside the gap.", "cells": "The film is modelled by 6 periodic cells, with no surface, which were chosen from 8 for a low energy and a wide gap. First the learned potential PET-MAD-S 1.6 quenched them from the melt at a median rate of about 70 K/ps, with springs to keep hot anions from pairing. r²SCAN, in an earlier build of our DFT code, then aged each by keeping whichever of over 100 local disturbances lowered it, and r²SCAN+rVV10 relaxed it to zero stress. This record uses 3 of them.", "check_against_measurements": "We found no measured energy of solution or charge level to check these against. Ten ions' bonds in silica, two silicate glasses and As₂Se₃ were a mean of 3.7% from those in X-ray absorption, and mostly too long, which missed our mark of 3%. The measured ions have compensating charges nearby, which these lack, and six are in a glass of another composition.", "known_errors": "Cells scatter by a median 0.14 eV, and in 10 trials another seed's first search moved the stablest energy by a mean of 0.15 eV (each about 6% of a typical one), and at worst by 0.65 eV. In cells four times as large, 9 energies at charge +1 moved by a mean of 0.02 eV (about 1%), 16 at +2 by 0.10 eV (2%), and 10 at higher charges by 0.25 eV (5%), and at worst by 0.53 eV. About a tenth of charged sites have a potential that is centred away from the guest, and can be further off. VASP's r²SCAN, at the same structures, differed from 21 energies of solution by a mean of 0.04 eV (1.5%). A search twice as hard found a site over 0.1 eV lower for 16 of 81 charges, and ended that much higher for 3. Real films have rarer and deeper sites, and other defects, than a few small cells do, and their density may differ.", "film_alone": {"atoms_in_a_cell": {"O": 75, "Ta": 30}, "density_g_per_cm3": 7.82, "r²SCAN_permittivity_at_Γ_as_a_median_of_three_cells": {"static": 22.33, "optical": 4.35}, "gap_at_Γ_eV": {"r²SCAN": 3.74, "r²SCAN+rVV10": 3.73, "PBEsol": 3.27, "HSE06": 4.81, "DD-PBE0": 5.39}}, "definitions": "An energy of solution is that of moving one atom from its own crystal (bcc Rb, relaxed in each semilocal method on a dense mesh), or from the vacuum, to the lowest site found in a cell. Any electrons go to or from the middle of that method's gap. A real contact sets another Fermi level, and each eV higher adds the charge × 1 eV, so a negative energy needn't mean that the metal dissolves. A charge is the whole cell's, and needn't be the guest's oxidation state. Its images are corrected by Kumagai and Oba's scheme. Charges from 0 to +1 were tried. A learned potential relaxed over 100 starts in a cell, in its voids and its bonds, and at each charge r²SCAN relaxed the lowest few and some others. The guest replaces no atom, so a slow reaction with the film could end lower. A charge has values only if r²SCAN leaves no loose electron, hole or spin in the film in at least half of the cells, though the film's own bonds may take up or give a pair of electrons. A level under 0 or over the gap lies in a band. Two of the film's atoms count as bonded up to 0.33 Å over their covalent radii's sum, unless both are Si, Ge, B or P and they share two or more N, O or C neighbours. A bond is listed as broken or made only if their distance also changes by over 0.5 Å, and a metal's contacts with metals, Si or Ge aren't listed.", "stablest_charge_at_mid-gap": {"r²SCAN": "+1", "r²SCAN+rVV10": "+1", "PBEsol": "+1", "HSE06": "+1", "DD-PBE0": "+1"}, "its_mean_energy_of_solution_eV": {"from_its_crystal": {"r²SCAN": -3.09, "r²SCAN+rVV10": -3.42, "PBEsol": -2.86}, "from_the_free_atom": {"r²SCAN": -3.83, "r²SCAN+rVV10": -4.24, "PBEsol": -3.69, "HSE06": -3.65, "DD-PBE0": -3.64}}, "references'_moments_μB": {"the_free_atom": 1.0}, "methods_agree_on": {"the_sign_from_its_crystal": true, "the_sign_from_the_free_atom": true}, "by_charge": {"+1": {"mean_from_its_crystal_eV": {"r²SCAN": -3.09, "r²SCAN+rVV10": -3.42, "PBEsol": -2.86}, "mean_from_the_free_atom_eV": {"r²SCAN": -3.83, "r²SCAN+rVV10": -4.24, "PBEsol": -3.69, "HSE06": -3.65, "DD-PBE0": -3.64}, "r²SCAN_lowest_sites": {"cell 1": {"from_its_crystal_eV": -3.37, "charge_correction_in_that_eV": 0.15, "film's_bonds_changed": "none", "neighbours_Å": "O 2.67, O 2.76, O 2.79, O 2.81, O 3.04, O 3.04, O 3.09, O 3.18, O 3.25, O 3.34, O 3.41, O 3.41", "guest's_Bader_charge_e": 0.88, "cell's_moment_μB": 0, "atoms_within_3.6_Å_of_the_guest_xyz": "O 0.90 2.51 0.10; O -1.44 -2.02 -1.21; O 2.65 -0.83 -0.26; O 0.09 1.13 2.57; O -2.39 0.44 -1.83; O 1.24 -1.74 -2.16; O 1.43 -1.39 2.37; O -1.65 2.51 1.05; O -0.81 2.51 -1.91; O -0.55 -2.76 1.81; O 2.58 1.00 1.99; O 2.08 0.93 -2.54; Ta -3.19 -1.01 -1.00; O -2.89 -1.96 0.68; O -2.71 0.49 2.26; Ta 3.14 -0.96 1.46"}, "cell 2": {"from_its_crystal_eV": -3.05, "charge_correction_in_that_eV": 0.15, "film's_bonds_changed": "none", "neighbours_Å": "O 2.58, O 2.62, O 2.72, O 2.73, O 2.74, O 2.87, O 2.99, O 3.11, O 3.21", "guest's_Bader_charge_e": 0.87, "cell's_moment_μB": 0, "atoms_within_3.6_Å_of_the_guest_xyz": "O -0.09 -2.39 0.97; O -2.20 1.18 -0.77; O 0.03 2.66 -0.58; O 2.43 1.20 0.37; O 0.96 -1.00 -2.36; O -2.37 -0.88 1.37; O 0.86 0.50 2.82; O 2.87 -1.03 -0.62; O -1.65 1.76 2.12; Ta 1.80 2.98 0.02; Ta -2.12 -2.73 0.92"}, "cell 3": {"from_its_crystal_eV": -2.84, "charge_correction_in_that_eV": 0.15, "film's_bonds_changed": "none", "neighbours_Å": "O 2.62, O 2.79, O 2.88, O 2.88, O 3.00, O 3.03, O 3.10, O 3.25, O 3.33, O 3.35, O 3.41", "guest's_Bader_charge_e": 0.86, "cell's_moment_μB": 0, "atoms_within_3.6_Å_of_the_guest_xyz": "O 0.24 0.90 2.45; O -0.83 -1.85 -1.91; O 2.07 -1.78 -0.91; O -1.56 1.67 -1.76; O -1.83 2.21 0.86; O -0.91 -2.84 0.51; O 1.11 1.94 -2.15; O 2.59 -0.37 1.93; O 0.49 -2.17 2.48; O 3.24 0.52 -0.68; O -3.21 -1.10 -0.31; Ta -0.36 1.27 -3.18; Ta -0.82 2.41 2.40; Ta 0.90 -2.53 -2.34"}}}}, "charges_with_no_value": {"0": "In r²SCAN an electron lies in the film, away from the guest, in most or all of the cells."}, "run_times": ["the guest's starting places, by geometry alone, 3 runs: 5 to 8 s each on 4 vCPUs (AMD EPYC 9755).", "relaxations with a learned potential, and not DFT, 12 runs (106 atoms): 4 to 21 s each on one shared H100.", "relaxations at each charge, in r²SCAN at the searches' cutoff, in our DFT code, 3 runs (106 atoms): 31 to 40 s each on one H100.", "single points in r²SCAN, then r²SCAN+rVV10, then PBEsol, with the search for lower states, in our DFT code, 6 runs (105 to 106 atoms): 105 to 286 s each on 8 vCPUs (AMD EPYC, AMD EPYC 9755).", "single points in HSE06, then DD-PBE0, with the search for lower states, in our DFT code, 3 runs (105 atoms): 15 to 18 s each on one H200.", "single points in HSE06, then DD-PBE0, with the search for lower states, in our DFT code, 3 runs (106 atoms): 17 to 25 s each on one H100.", "relaxations of the film with the guest taken out, in r²SCAN at the searches' cutoff, in our DFT code, 3 runs (105 atoms): 72 to 90 s each on 4 vCPUs (AMD EPYC 9755).", "the free atom in r²SCAN, in our DFT code (1 atoms): 24 s on 8 vCPUs (AMD EPYC).", "the free atom in r²SCAN+rVV10, in our DFT code (1 atoms): 31 s on 8 vCPUs (AMD EPYC).", "the free atom in PBEsol, in our DFT code (1 atoms): 10 s on 8 vCPUs (AMD EPYC).", "the free atom in HSE06, in our DFT code (1 atoms): 27 s on 8 vCPUs (AMD EPYC).", "the free atom in DD-PBE0, in our DFT code (1 atoms): 44 s on 8 vCPUs (AMD EPYC 9755).", "the guest's own crystal, relaxed in r²SCAN, in our DFT code (1 atoms): 12 s on 8 vCPUs (AMD EPYC).", "the guest's own crystal, relaxed in r²SCAN+rVV10, in our DFT code (1 atoms): 15 s on 8 vCPUs (AMD EPYC).", "the guest's own crystal, relaxed in PBEsol, in our DFT code (1 atoms): 9 s on 8 vCPUs (AMD EPYC)."]}